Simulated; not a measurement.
{"material": "amorphous Y₂O₃ on monolayer WSe₂", "family": "amorphous insulators on monolayer channels", "design": {"channel": "WSe2", "host": "Y", "guest": null, "share": 0.2, "nitrogen": 0}, "what": "one periodic stack of amorphous Y₂O₃ and monolayer WSe₂, with two interfaces", "formula": "W12Y46H8O73Se24", "method": "A stack is periodic, with one perfect trigonal prismatic sheet of 12 formula units between the two faces of a film of the insulator. The film was melted and quenched alone by the learned potential PET-MAD, with every mass set to 25 u, and four hydrogens on each face, which extra anions balance (two H₂O in an oxide). Restraints kept it within 21 Å, the anions apart, and each hydrogen on an anion near its face. That potential, with D3's dispersion, laid the sheet on the film and set the stack's height. Then r²SCAN+rVV10 relaxed its atoms for up to about eight steps at Γ, and r²SCAN at one other k-point lined up the sheet and the film's middle by the potentials at their atoms. The insulator's edges are medians over 6 cells of the glass alone, which PET-MAD quenched and r²SCAN relaxed. They are from PBE0 with 1/ε∞ of exact exchange, in one snapshot of PET-MAD's zero-point and 300 K vibrations. The sheet is cut from the 2H crystal, as r²SCAN+rVV10 relaxes that. Its edges are the free sheet's in HSE06, each moved as spin–orbit coupling moves r²SCAN's. The code is our DFT code, but for the crystal, the spin–orbit shifts and the glass's ε∞, which are VASP's.", "check_against_measurements": {"summary": "This method failed its check, against 20 barriers for holes by photoemission on MoS₂ and WS₂ of one or more layers. A change of insulator was 1.31 eV off (root mean square), where 0.5 was allowed and predicting no change gives 1.28. The values were 1.0 eV off, and the worst, one each of TiO₂ and ZnO, 2.5 eV. Three changes of channel on silica were 0.95 eV off, against 0.57. Six conduction edges by internal photoemission were from 0.4 eV too low to 1.4 eV too high. These figures are from before hydrogen was tethered to the anions in the melt. The channel's gap, which the barrier for electrons subtracts, is unchecked, as are the density, the permittivity and the bonds.", "properties": {}}, "caveats": ["The barriers rest on the dipoles of the film's faces, which the potential and the assumed amount of hydrogen set, and the standard errors leave that out. The potential feels no long-range field, and nothing keeps a film unpolarised. So a stack's barriers are for the film's middle, between faces whose own can differ by 2 eV. An insulator that is grown on a sheet may meet it quite differently, and its screening of the sheet's gap isn't included.", "A stack has a gap if r²SCAN gives it over 0.3 eV at its one k-point. The others are averaged in, and the mean is unsound if they are the majority.", "By our own rule, a cell is partly crystallised if its cations' strongest Bragg peak is over half a perfect crystal's. Glassy ones have 0.15 to 0.4 of it, and some lie between.", "The hybrid's gaps of these glasses can miss those of real films by about 2 eV either way. Silica's is 9.9 eV against a measured 8.9 (Afanas'ev and Stesmans, 2000).", "The quick quench leaves defects in some films, such as molecules of water, or silicon with under four anions."], "this_stack": {"electron_barrier_ev": 2.604, "hole_barrier_ev": 1.098, "r2scan_gap_at_one_k_point_ev": 1.67}, "mean_of_all_stacks": {"electron_barrier_ev": 2.55, "hole_barrier_ev": 1.151, "percent_with_a_gap": 100.0}, "partly_crystallised": false, "strongest_bragg_peak_of_the_cations": 0.315, "closest_pair_across_without_hydrogen": {"atoms": "Se–O", "angstrom": 2.96}, "hydrogens_on_no_anion": 0, "quench_ps": 14.4, "structure_from_learned_potential": {"lattice_angstrom": [[11.424, 0.0, 0.0], [-5.712, 9.894, 0.0], [0.0, 0.0, 23.613]], "sites_fractional": [["W", 0.1528, 0.6628, 0.0636], ["Se", 0.8166, 0.3292, 0.9926], ["Se", 0.8217, 0.3313, 0.1342], ["W", 0.3182, 0.9951, 0.0646], ["Se", 0.9855, 0.6621, 0.993], ["Se", 0.9852, 0.662, 0.1332], ["W", 0.1534, 0.1632, 0.062], ["Se", 0.8176, 0.8279, 0.9921], ["Se", 0.8204, 0.83, 0.1337], ["W", 0.3173, 0.4947, 0.0645], ["Se", 0.9847, 0.1619, 0.9918], ["Se", 0.9853, 0.1633, 0.1297], ["W", 0.4841, 0.8304, 0.0653], ["Se", 0.1539, 0.4973, 0.9925], ["Se", 0.1508, 0.4952, 0.1341], ["W", 0.4851, 0.3296, 0.0645], ["Se", 0.1534, 0.9952, 0.9924], ["Se", 0.1515, 0.9976, 0.133], ["W", 0.6532, 0.663, 0.0639], ["Se", 0.321, 0.3312, 0.9926], ["Se", 0.3165, 0.3277, 0.1344], ["W", 0.818, 0.9946, 0.0628], ["Se", 0.4844, 0.6632, 0.9956], ["Se", 0.4855, 0.6621, 0.1345], ["W", 0.6535, 0.1646, 0.065], ["Se", 0.3199, 0.8302, 0.9936], ["Se", 0.3165, 0.8283, 0.1356], ["W", 0.8184, 0.4956, 0.0637], ["Se", 0.4853, 0.161, 0.9957], ["Se", 0.4857, 0.1634, 0.1353], ["W", 0.9856, 0.8295, 0.0628], ["Se", 0.6519, 0.4963, 0.994], ["Se", 0.6519, 0.496, 0.1342], ["W", 0.9855, 0.3312, 0.062], ["Se", 0.651, 0.9973, 0.995], ["Se", 0.6537, 0.997, 0.1346], ["O", 0.0372, 0.9626, 0.4542], ["O", 0.4491, 0.3904, 0.3079], ["Y", 0.2119, 0.5259, 0.6189], ["O", 0.3817, 0.8265, 0.3115], ["O", 0.1713, 0.5547, 0.7144], ["Y", 0.5897, 0.9847, 0.3065], ["O", 0.8503, 0.1942, 0.6696], ["Y", 0.8314, 0.3801, 0.6608], ["Y", 0.3287, 0.862, 0.5698], ["O", 0.469, 0.0872, 0.799], ["O", 0.4, 0.2063, 0.5303], ["Y", 0.4414, 0.4736, 0.3988], ["Y", 0.1503, 0.4949, 0.461], ["O", 0.6094, 0.2941, 0.6533], ["Y", 0.528, 0.4456, 0.6855], ["O", 0.9456, 0.3518, 0.4243], ["Y", 0.2662, 0.9458, 0.3149], ["O", 0.2978, 0.5457, 0.5351], ["O", 0.3842, 0.5266, 0.6837], ["O", 0.6052, 0.9344, 0.3928], ["O", 0.5632, 0.8269, 0.8798], ["O", 0.0537, 0.7213, 0.7736], ["Y", 0.3768, 0.8155, 0.4181], ["Y", 0.9662, 0.2222, 0.5679], ["O", 0.4138, 0.7523, 0.6151], ["O", 0.6064, 0.1803, 0.4656], ["Y", 0.6789, 0.0403, 0.4782], ["Y", 0.9795, 0.6014, 0.5486], ["Y", 0.2427, 0.869, 0.8153], ["O", 0.8968, 0.0479, 0.3576], ["O", 0.4822, 0.1057, 0.3148], ["O", 0.2904, 0.2695, 0.4343], ["O", 0.4767, 0.8619, 0.5028], ["O", 0.909, 0.7944, 0.3496], ["O", 0.7454, 0.1588, 0.8301], ["Y", 0.1418, 0.1001, 0.656], ["O", 0.8913, 0.7314, 0.5639], ["O", 0.5698, 0.9641, 0.7146], ["O", 0.1806, 0.0908, 0.3106], ["O", 0.6822, 0.6539, 0.7251], ["O", 0.8622, 0.5018, 0.8518], ["O", 0.7055, 0.7721, 0.4815], ["Y", 0.939, 0.3111, 0.3277], ["O", 0.7184, 0.5352, 0.2652], ["O", 0.4913, 0.5128, 0.4893], ["Y", 0.9708, 0.9705, 0.2902], ["O", 0.7419, 0.1488, 0.5605], ["O", 0.1857, 0.3124, 0.6156], ["Y", 0.586, 0.9686, 0.8065], ["O", 0.8794, 0.0748, 0.4837], ["O", 0.013, 0.1895, 0.2578], ["O", 0.3341, 0.4083, 0.8122], ["Y", 0.372, 0.2369, 0.8063], ["O", 0.6065, 0.5664, 0.6006], ["Y", 0.776, 0.389, 0.4367], ["O", 0.1144, 0.3019, 0.4969], ["O", 0.9955, 0.4289, 0.5885], ["O", 0.5596, 0.5876, 0.8801], ["Y", 0.3096, 0.3434, 0.5306], ["O", 0.9884, 0.051, 0.5941], ["Y", 0.0559, 0.7915, 0.4241], ["Y", 0.6719, 0.7423, 0.8122], ["Y", 0.8226, 0.5908, 0.764], ["Y", 0.7927, 0.7429, 0.6452], ["O", 0.2924, 0.9555, 0.4098], ["O", 0.5888, 0.6609, 0.3552], ["O", 0.1516, 0.6973, 0.6069], ["Y", 0.6738, 0.0074, 0.6342], ["Y", 0.5175, 0.7005, 0.5466], ["Y", 0.3691, 0.5925, 0.8591], ["Y", 0.2157, 0.3734, 0.7369], ["O", 0.7924, 0.9606, 0.787], ["O", 0.7081, 0.8527, 0.5962], ["O", 0.0643, 0.8313, 0.2535], ["O", 0.303, 0.8611, 0.7297], ["O", 0.5752, 0.3699, 0.4033], ["O", 0.6006, 0.3997, 0.7695], ["O", 0.1604, 0.7008, 0.4843], ["Y", 0.2386, 0.6014, 0.3108], ["O", 0.191, 0.0295, 0.8209], ["O", 0.8814, 0.5975, 0.6704], ["O", 0.2442, 0.9775, 0.6392], ["O", 0.81, 0.4129, 0.345], ["O", 0.0341, 0.4962, 0.2783], ["Y", 0.0606, 0.1596, 0.4236], ["Y", 0.2403, 0.3069, 0.2818], ["O", 0.0634, 0.1512, 0.734], ["Y", 0.6062, 0.3327, 0.311], ["Y", 0.5687, 0.6033, 0.2696], ["O", 0.9879, 0.8853, 0.6948], ["O", 0.4976, 0.032, 0.6104], ["O", 0.1532, 0.3586, 0.3511], ["Y", 0.3966, 0.7297, 0.7085], ["O", 0.8606, 0.7568, 0.8223], ["O", 0.6946, 0.858, 0.2644], ["O", 0.5224, 0.3154, 0.8792], ["Y", 0.9277, 0.6149, 0.2994], ["Y", 0.89, 0.1857, 0.7618], ["O", 0.4741, 0.724, 0.7886], ["O", 0.7467, 0.1892, 0.2713], ["O", 0.8795, 0.6088, 0.4582], ["Y", 0.9898, 0.9529, 0.7818], ["Y", 0.6975, 0.5753, 0.5157], ["O", 0.125, 0.7221, 0.351], ["Y", 0.4113, 0.1706, 0.4392], ["Y", 0.7539, 0.836, 0.3931], ["Y", 0.4349, 0.0762, 0.6933], ["O", 0.3468, 0.2344, 0.7106], ["Y", 0.9001, 0.9146, 0.5261], ["Y", 0.0566, 0.5307, 0.7984], ["O", 0.8498, 0.3907, 0.7532], ["O", 0.3458, 0.5299, 0.2583], ["O", 0.2319, 0.6787, 0.85], ["Y", 0.1045, 0.776, 0.6826], ["Y", 0.5889, 0.2264, 0.5627], ["O", 0.0656, 0.3515, 0.8017], ["O", 0.3159, 0.6054, 0.4019], ["O", 0.7594, 0.4255, 0.5379], ["Y", 0.6801, 0.3013, 0.8245], ["H", 0.0797, 0.8343, 0.2133], ["H", 0.9844, 0.1982, 0.2204], ["H", 0.7686, 0.2132, 0.2321], ["H", 0.7087, 0.8863, 0.2251], ["H", 0.8692, 0.5641, 0.8808], ["H", 0.5491, 0.4979, 0.8772], ["H", 0.6078, 0.8621, 0.9153], ["H", 0.4927, 0.2705, 0.9151]]}, "structure_after_r2scan": {"lattice_angstrom": [[11.424, 0.0, 0.0], [-5.712, 9.894, 0.0], [0.0, 0.0, 23.613]], "sites_fractional": [["W", 0.0858, 0.6496, 0.0632], ["Se", 0.7503, 0.3177, 0.993], ["Se", 0.7539, 0.3184, 0.1352], ["W", 0.2499, 0.9824, 0.0644], ["Se", 0.9181, 0.6491, 0.9928], ["Se", 0.9196, 0.6505, 0.1342], ["W", 0.0845, 0.1505, 0.0626], ["Se", 0.7525, 0.8154, 0.9923], ["Se", 0.753, 0.8174, 0.1325], ["W", 0.2512, 0.4841, 0.0634], ["Se", 0.9182, 0.1509, 0.9911], ["Se", 0.9168, 0.1505, 0.132], ["W", 0.4188, 0.8187, 0.063], ["Se", 0.0855, 0.4841, 0.9917], ["Se", 0.0851, 0.4831, 0.1344], ["W", 0.419, 0.3183, 0.0645], ["Se", 0.0859, 0.9838, 0.9921], ["Se", 0.0836, 0.9854, 0.1341], ["W", 0.5846, 0.6494, 0.0631], ["Se", 0.2534, 0.3179, 0.9925], ["Se", 0.2502, 0.3171, 0.1341], ["W", 0.7511, 0.9841, 0.0621], ["Se", 0.4181, 0.6506, 0.9928], ["Se", 0.4185, 0.6517, 0.1337], ["W", 0.586, 0.1516, 0.0651], ["Se", 0.2514, 0.8179, 0.9924], ["Se", 0.2524, 0.8158, 0.1344], ["W", 0.7512, 0.4838, 0.0645], ["Se", 0.4172, 0.149, 0.9954], ["Se", 0.4175, 0.1501, 0.1356], ["W", 0.9203, 0.8173, 0.063], ["Se", 0.5855, 0.4833, 0.9935], ["Se", 0.5848, 0.4848, 0.1354], ["W", 0.9188, 0.3181, 0.0626], ["Se", 0.5843, 0.9877, 0.9931], ["Se", 0.586, 0.9832, 0.1347], ["O", 0.0625, 0.97, 0.454], ["O", 0.4611, 0.394, 0.3095], ["Y", 0.2294, 0.5317, 0.6202], ["O", 0.4046, 0.8251, 0.3138], ["O", 0.1912, 0.5619, 0.7148], ["Y", 0.6139, 0.9826, 0.3058], ["O", 0.8712, 0.2, 0.6684], ["Y", 0.851, 0.3855, 0.6597], ["Y", 0.3475, 0.865, 0.569], ["O", 0.4906, 0.0959, 0.7976], ["O", 0.4177, 0.2132, 0.532], ["Y", 0.4544, 0.4764, 0.4], ["Y", 0.1665, 0.5022, 0.4661], ["O", 0.6294, 0.2991, 0.6539], ["Y", 0.5474, 0.4529, 0.6852], ["O", 0.9645, 0.3596, 0.425], ["Y", 0.2943, 0.948, 0.3134], ["O", 0.3165, 0.551, 0.5366], ["O", 0.404, 0.5336, 0.684], ["O", 0.6274, 0.9387, 0.3931], ["O", 0.5821, 0.8356, 0.8806], ["O", 0.0735, 0.7283, 0.7734], ["Y", 0.3977, 0.817, 0.4178], ["Y", 0.9846, 0.2262, 0.5695], ["O", 0.4347, 0.7594, 0.6153], ["O", 0.6212, 0.183, 0.4665], ["Y", 0.6959, 0.0438, 0.4791], ["Y", 0.9971, 0.6086, 0.5493], ["Y", 0.2624, 0.8735, 0.8148], ["O", 0.9212, 0.0524, 0.3555], ["O", 0.5135, 0.1092, 0.3026], ["O", 0.3063, 0.275, 0.4357], ["O", 0.4965, 0.8644, 0.5027], ["O", 0.929, 0.7923, 0.3514], ["O", 0.7656, 0.1657, 0.8295], ["Y", 0.1603, 0.1047, 0.6569], ["O", 0.9079, 0.7365, 0.563], ["O", 0.5907, 0.9715, 0.7145], ["O", 0.2101, 0.0918, 0.3105], ["O", 0.703, 0.6616, 0.7243], ["O", 0.881, 0.5104, 0.8508], ["O", 0.7265, 0.7759, 0.4805], ["Y", 0.9529, 0.3136, 0.3316], ["O", 0.7317, 0.5351, 0.2658], ["O", 0.508, 0.5171, 0.4898], ["Y", 0.0007, 0.9694, 0.2921], ["O", 0.7613, 0.1557, 0.5605], ["O", 0.202, 0.3178, 0.6177], ["Y", 0.6055, 0.9758, 0.8062], ["O", 0.8971, 0.078, 0.4822], ["O", 0.046, 0.1594, 0.2419], ["O", 0.3545, 0.4149, 0.8122], ["Y", 0.393, 0.2433, 0.8056], ["O", 0.6256, 0.5747, 0.6001], ["Y", 0.7909, 0.3907, 0.4377], ["O", 0.1316, 0.307, 0.4979], ["O", 0.0156, 0.4351, 0.5864], ["O", 0.5758, 0.5955, 0.8817], ["Y", 0.3266, 0.3493, 0.5321], ["O", 0.0095, 0.0544, 0.5936], ["Y", 0.0782, 0.7963, 0.424], ["Y", 0.691, 0.7478, 0.8112], ["Y", 0.8422, 0.5969, 0.7624], ["Y", 0.8138, 0.7516, 0.6446], ["O", 0.3205, 0.9623, 0.407], ["O", 0.6052, 0.6626, 0.3569], ["O", 0.1707, 0.7024, 0.6072], ["Y", 0.692, 0.0128, 0.6337], ["Y", 0.5382, 0.7051, 0.5475], ["Y", 0.3867, 0.5996, 0.8573], ["Y", 0.2352, 0.3779, 0.7365], ["O", 0.8115, 0.965, 0.7876], ["O", 0.7295, 0.8614, 0.5948], ["O", 0.0853, 0.827, 0.254], ["O", 0.324, 0.8666, 0.7297], ["O", 0.5884, 0.3706, 0.4044], ["O", 0.62, 0.4082, 0.7698], ["O", 0.184, 0.7129, 0.4859], ["Y", 0.253, 0.5996, 0.3122], ["O", 0.2123, 0.0345, 0.8203], ["O", 0.9017, 0.6035, 0.6687], ["O", 0.2637, 0.9841, 0.6405], ["O", 0.8182, 0.4037, 0.344], ["O", 0.0473, 0.4963, 0.2805], ["Y", 0.0789, 0.165, 0.4242], ["Y", 0.2542, 0.3046, 0.2792], ["O", 0.0821, 0.1548, 0.7351], ["Y", 0.6143, 0.3351, 0.3128], ["Y", 0.5828, 0.605, 0.2714], ["O", 0.0066, 0.89, 0.6954], ["O", 0.5157, 0.0367, 0.6097], ["O", 0.1643, 0.3554, 0.3465], ["Y", 0.4172, 0.7365, 0.7081], ["O", 0.8779, 0.7599, 0.8229], ["O", 0.7078, 0.8516, 0.2671], ["O", 0.5427, 0.3163, 0.8803], ["Y", 0.9423, 0.614, 0.3022], ["Y", 0.9092, 0.1903, 0.7611], ["O", 0.4935, 0.7323, 0.7887], ["O", 0.7993, 0.1667, 0.2655], ["O", 0.9009, 0.6106, 0.4575], ["Y", 0.0096, 0.9572, 0.7826], ["Y", 0.7153, 0.5799, 0.5149], ["O", 0.1465, 0.724, 0.3516], ["Y", 0.4243, 0.1733, 0.4421], ["Y", 0.773, 0.8403, 0.3924], ["Y", 0.455, 0.0818, 0.6931], ["O", 0.3659, 0.2431, 0.7109], ["Y", 0.9207, 0.9205, 0.525], ["Y", 0.0736, 0.5352, 0.7978], ["O", 0.8689, 0.3969, 0.7519], ["O", 0.3602, 0.5299, 0.2571], ["O", 0.2479, 0.6826, 0.8509], ["Y", 0.1257, 0.783, 0.6827], ["Y", 0.6072, 0.2314, 0.5632], ["O", 0.0844, 0.3573, 0.8004], ["O", 0.3266, 0.6012, 0.4034], ["O", 0.777, 0.4306, 0.538], ["Y", 0.7006, 0.3086, 0.8236], ["H", 0.1009, 0.8295, 0.2139], ["H", 0.9642, 0.1645, 0.2382], ["H", 0.7825, 0.2179, 0.2374], ["H", 0.7375, 0.8893, 0.2297], ["H", 0.8884, 0.5821, 0.8748], ["H", 0.5673, 0.507, 0.8775], ["H", 0.6336, 0.8682, 0.9149], ["H", 0.5067, 0.2589, 0.913]]}, "definitions": "The barrier for holes is the channel's valence edge less the insulator's, and that for electrons is the insulator's conduction edge less the channel's. By our own rule, the glass's valence edge passes over one filled level for every 20 anions, which in oxides usually puts it 0.2 to 0.7 eV under the highest, and with nitrogen can put it further. Its conduction edge passes over up to as many empty levels that are spread over fewer than ten atoms.", "run_times": ["r²SCAN and HSE06 on the channel in our DFT code, 2 runs (3 to 12 atoms): 24 to 45 s each on 16 vCPUs (AMD EPYC, Intel Xeon).", "melt, quench and vibrations of the glass with PET-MAD, 6 runs (100 atoms): 794 to 1,457 s each on 4 vCPUs (AMD EPYC, Intel Xeon).", "r²SCAN relaxation of the glass in our DFT code, 6 runs (100 atoms): 71 to 793 s each on 16 vCPUs (AMD EPYC, Intel Xeon).", "levels of the glass in our DFT code, once with HSE06 and twice with dielectric-dependent PBE0, 6 runs (100 atoms): 268 to 374 s each on 16 vCPUs (AMD EPYC, Intel Xeon).", "melt and quench of the film with PET-MAD, 16 runs (127 atoms): 957 to 2,877 s each on 4 vCPUs (AMD EPYC, Intel Xeon).", "relaxation of the sheet on the film with PET-MAD and D3, 16 runs (163 atoms): 288 to 677 s each on 4 vCPUs (AMD EPYC).", "r²SCAN+rVV10 relaxation of the stack in our DFT code, 16 runs (163 atoms): 70 to 214 s each on 16 vCPUs (AMD EPYC, Intel Xeon)."]}